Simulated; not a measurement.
{"formula": "Cs3K3GeI8", "space_group": "R-3m", "property": "orbital make-up of the electronic states", "method": {"name": "r²SCAN+rVV10, with Löwdin's projections of the states", "program": "our DFT code", "known_error": "In our tests on 61 crystals, our DFT code and VASP agreed within 0.05 eV on a centre and 1 point on a share nine times in ten, but another choice of orbitals often changes a share by 10 to 60% of itself, and typically moves a centre by 0.1 eV, or by 0.3 for an early metal's d and 0.7 for a metal's p."}, "notes": ["Our DFT code projects the states on free atoms' orbitals, made orthogonal by Löwdin's method, and our own script averages over energy, so counts and shares are approximate.", "A shell's centre is the mean energy of the middle 80% of its filled states, over all its element's atoms, and its marks are the means around their 10% and 90% points. Its count includes its share of the bonds, so a formally empty shell has one too.", "Energies are from the valence-band top, and states are counted down to −17 eV. A shell may have gaps between its marks, so its centre is a mean and needn't be a level. Weight in a distant band can pull a mark far out, and the centre too.", "The shares of the highest filled and the lowest empty state are means over any states that are degenerate with them. Those within 0.3 eV can differ, since a flatter band nearby can outweigh that state.", "The rest of the states lies in shells that aren't named, such as most elements' outer s, or in no orbital, as between the atoms. Most metals' empty p shells aren't projected on, so their neighbours' counts and shares take in part of that weight.", "The empty d shell of Cs isn't projected on, so the other atoms' shares take in part of that weight.", "These states are calculated without spin–orbit coupling, which would split Cs 5p and I 5p.", "The remaining notes are on the crystal's structure and ground state.", "The gap of a halide in r²SCAN+rVV10 is typically 25 to 35% too narrow, by our tests.", "With spin–orbit coupling a gap in r²SCAN+rVV10 is usually too narrow, so it needn't be nearer the real one than the gap without."], "structure": {"cell": {"a": 9.959, "c": 26.353}, "sites": [["Cs", "9d", 0.5, 0, 0.5], ["K", "9e", 0.5, 0, 0], ["Ge", "3a", 0, 0, 0], ["I", "6c", 0, 0, 0.2592], ["I", "18h", 0.1461, 0.8539, 0.0658]], "relaxed_in": "r²SCAN+rVV10", "starting_structure": "a calculated one from the Alexandria database"}, "values": {"filled_shells": {"Cs 5p": {"electrons_per_atom": 6.0, "centre_eV": -7.56, "lower_mark_eV": -7.7, "upper_mark_eV": -7.5}, "K 3p": {"electrons_per_atom": 6.0, "centre_eV": -12.82, "lower_mark_eV": -12.9, "upper_mark_eV": -12.8}, "Ge 4s": {"electrons_per_atom": 2.0, "centre_eV": -6.07, "lower_mark_eV": -8.5, "upper_mark_eV": -0.1}, "Ge 4p": {"electrons_per_atom": 1.8, "centre_eV": null, "lower_mark_eV": null, "upper_mark_eV": -2.0}, "I 5p": {"electrons_per_atom": 5.6, "centre_eV": -1.09, "lower_mark_eV": -2.1, "upper_mark_eV": -0.6}}, "shares_within_0.3_eV_of_the_valence_band_top_percent": {"I 5p": 79, "Ge 4s": 19, "the rest": 2}, "shares_within_0.3_eV_of_the_conduction_band_bottom_percent": {"Ge 4p": 52, "I 5p": 20, "the rest": 28}, "shares_of_the_highest_filled_state_percent": {"I 5p": 80, "Ge 4s": 19, "the rest": 1}, "shares_of_the_lowest_empty_state_percent": {"Ge 4p": 49, "I 5p": 17, "the rest": 34}}, "ground_state": {"method": "r²SCAN+rVV10", "program": "our DFT code", "energy_above_hull_meV_per_atom": 53, "magnetic_order": "none"}, "notes_on_the_results": {"notes": ["Part of Ge 4p lies far down, among the s bands, which pull its lower mark down to −9.5 eV, and can pull its centre too, which comes out at −2.83 eV, so neither is given as a value.", "The highest energy at which Cs 5p holds most of the states is −7.42 eV, and the next band begins 0.55 eV above that. The highest energy at which K 3p holds most of the states is −12.72 eV, and the next band begins 0.95 eV above that."]}, "run_times": {"this_property": ["Our DFT code, r²SCAN+rVV10 single point with density of states (15 atoms, 3×3×3 k-mesh, 7×7×7 k-mesh for the density of states): 58 s on 16 vCPUs (Intel Xeon)."]}}